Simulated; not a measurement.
{"formula": "Ti4CoRh", "space_group": "P4/mmm", "property": "altermagnetism and spin splitting", "method": {"name": "r²SCAN", "program": "dft", "known_error": "Its classing of a given order agreed with a second analysis for all 137 antiferromagnets in our tests, so it is as sure as the calculated order and structure."}, "notes": ["The remaining notes are on the crystal's structure and ground state.", "r²SCAN puts the magnetic metals Cr, Fe and Co too low in energy beside many of their compounds, so one that has been made can seem unstable, most of all where that element is among its competing phases.", "r²SCAN can give a metal moments that are too large, or that the real one lacks, and can choose the wrong order."], "caution": "The crystal's structure or ground state is in some doubt; see the notes after the results.", "values": {"is_altermagnet": false, "largest_spin_moment_within_a_sphere_μB": 1.25}, "structure": {"cell": {"a": 3.03, "c": 9.687}, "sites": [["Ti", "2g", 0, 0, 0.3359], ["Ti", "2h", 0.5, 0.5, 0.1527], ["Co", "1a", 0, 0, 0], ["Rh", "1d", 0.5, 0.5, 0.5]], "relaxed_in": "r²SCAN", "starting_structure": "a calculated one from the Open Quantum Materials Database"}, "ground_state": {"method": "r²SCAN", "program": "dft", "energy_above_hull_meV_per_atom": 13, "magnetic_order": "antiferromagnetic", "kind_of_order_is_decided_in_this_method": false}, "notes_on_the_results": {"notes": ["In the calculated order, spins are parallel out to 9.58 Å, and opposed in all of the Co–Co pairs at 9.69 Å and in all at 10.15 Å. The real crystal's pattern can be another.", "It isn't an altermagnet, since a translation takes one spin's atoms to the other's, which makes the two spins' bands the same at every k-point. None of the orders that were searched is one.", "The remaining notes are on the crystal's structure and ground state.", "The magnetic order is undecided, since the lowest states are too close to rank with confidence."]}}